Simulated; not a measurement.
{"formula": "Cs4PbBr6", "space_group": "R-3c", "property": "the optical frequencies, with the atoms that move in each", "method": {"name": "lattice dynamics at Γ, starting from the crystal as relaxed in r²SCAN+D3", "program": "our DFT code", "run_in": "r²SCAN+D3", "as_run": ["Our DFT code calculated the vibrations at Γ by perturbation theory in r²SCAN+D3, for the relaxed crystal."], "in_general": "The harmonic frequencies at the zone centre of the primitive cell are calculated in the ground state's own method and magnetic order, for a metal or an insulator. They leave out the longitudinal shift, anharmonicity and the rest of the zone, so they can't show that a crystal is stable. Against 15 or more crystals' measurements, r²SCAN's and HSE06's highest frequency was typically 2 or 3% off, more if soft. Our DFT code gives the force constants, or VASP the forces on displaced atoms, from which our own scripts take them. The scripts impose the crystal's symmetry and the acoustic sum rule, and find the modes."}, "notes": ["Our DFT code calculated the vibrations at Γ by perturbation theory in r²SCAN+D3, for the relaxed crystal."], "structure": {"cell": {"a": 13.683, "c": 17.308}, "sites": [["Cs", "6a", 0, 0, 0.25], ["Cs", "18e", 0.3763, 0, 0.25], ["Pb", "6b", 0, 0, 0], ["Br", "36f", 0.0293, 0.1939, 0.3982]], "relaxed_in": "r²SCAN+D3", "starting_structure": "a measured one from the Crystallography Open Database"}, "values": {"lowest_optical_vibration_at_Γ_in_cm⁻¹": 20, "highest_vibration_at_Γ_without_the_longitudinal_shift_in_cm⁻¹": 125}, "notes_on_the_results": {"notes": ["Optical vibrations at Γ in cm⁻¹, each with the element that has the largest share of its kinetic energy: 20 (×2, 66% Cs), 35 (×2, 44% Br), 37 (40% Pb), 37 (×2, 62% Cs), 38 (80% Cs), 40 (55% Cs), 41 (×2, 78% Cs), 41 (72% Cs), 45 (×2, 87% Cs), 45 (53% Cs), 47 (54% Br), 49 (×2, 77% Cs), 49 (×2, 58% Cs), 50 (70% Br), 54 (54% Cs), 55 (64% Br), 56 (×2, 52% Cs), 59 (×2, 85% Cs), 61 (81% Br), 64 (×2, 84% Br), 65 (60% Cs), 65 (×2, 90% Br), 67 (64% Br), 70 (×2, 57% Br), 72 (×2, 66% Br), 73 (87% Cs), 74 (×2, 86% Br), 77 (×2, 95% Br), 83 (×2, 66% Br), 85 (×2, 74% Br), 87 (57% Br), 87 (99% Br), 88 (97% Br), 90 (×2, 49% Br), 96 (53% Cs), 99 (53% Br), 99 (47% Cs), 103 (×2, 99% Br), 106 (×2, 59% Br), 109 (×2, 98% Br), 122 (99% Br), 125 (100% Br). In a polar crystal these are the transverse frequencies.", "Each element's frequency in cm⁻¹, if one of its atoms moved in every primitive cell, all in step, with the other atoms held, as a root mean square over sites and directions: Cs 56, Pb 71 and Br 78. The root mean square of all the frequencies at Γ, with the three acoustic ones as zero, is 70 cm⁻¹."]}, "run_times": {"this_calculation": ["Our DFT code, r²SCAN+D3 DFPT Γ-point phonons with their ground state (22 atoms, 3×3×3 k-mesh): 60 s on 16 vCPUs (AMD EPYC)."]}}